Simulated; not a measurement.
{"formula": "Ba3GeCl2", "space_group": "Immm", "property": "orbital make-up of the electronic states", "method": {"name": "r²SCAN+rVV10, with Löwdin's projections of the states", "program": "our DFT code", "known_error": "In our tests on 61 crystals, our DFT code and VASP agreed within 0.05 eV on a centre and 1 point on a share nine times in ten, but another choice of orbitals often changes a share by 10 to 60% of itself, and typically moves a centre by 0.1 eV, or by 0.3 for an early metal's d and 0.7 for a metal's p."}, "notes": ["Our DFT code projects the states on free atoms' orbitals, made orthogonal by Löwdin's method, and our own script averages over energy, so counts and shares are approximate.", "A shell's centre is the mean energy of the middle 80% of its filled states, over all its element's atoms, and its marks are the means around their 10% and 90% points. Its count includes its share of the bonds, so a formally empty shell has one too.", "Energies are from the Fermi level, and states are counted down to −17 eV. A shell may have gaps between its marks, so its centre is a mean and needn't be a level. Weight in a distant band can pull a mark far out, and the centre too.", "Densities of states are of both spins, and are converged to about 5%, except beside narrow peaks and in dips. Those at the Fermi level are averaged over about 0.1 eV, so beside a steep edge they take in its tail.", "The rest of the states lies in shells that aren't named, such as most elements' outer s, or in no orbital, as between the atoms. Most metals' empty p shells aren't projected on, so their neighbours' counts and shares take in part of that weight.", "The empty d shell of Ba is projected on for the shares, and not for the counts.", "The d shell of Ba is wide enough to take in part of the neighbours' states, so its weight at the Fermi level can be too high.", "These states are calculated without spin–orbit coupling, which would split Ba 5p."], "structure": {"cell": {"a": 4.78, "b": 6.523, "c": 13.652}, "sites": [["Ba", "2a", 0, 0, 0], ["Ba", "4i", 0, 0, 0.3402], ["Ge", "2d", 0.5, 0, 0.5], ["Cl", "4j", 0.5, 0, 0.1656]], "relaxed_in": "r²SCAN+rVV10", "starting_structure": "a calculated one, made by putting other elements into a structure from the Materials Project or the Crystallography Open Database and relaxing it with the learned potential PET-OMat"}, "values": {"filled_shells": {"Ba 5p": {"electrons_per_atom": 5.9, "centre_eV": -14.22, "lower_mark_eV": -14.4, "upper_mark_eV": -14.0}, "Ge 4s": {"electrons_per_atom": 1.7, "centre_eV": -6.94, "lower_mark_eV": -7.7, "upper_mark_eV": -6.5}, "Ge 4p": {"electrons_per_atom": 4.5, "centre_eV": -0.7, "lower_mark_eV": -2.1, "upper_mark_eV": -0.2}, "Cl 3p": {"electrons_per_atom": 5.8, "centre_eV": -6.01, "lower_mark_eV": -6.3, "upper_mark_eV": -5.8}}, "states_at_the_fermi_level_per_eV_per_atom": 0.16, "mean_states_per_eV_per_atom_in_ranges_from_the_fermi_level": {"−1.5 to 0 eV": 0.67, "−0.3 to 0 eV": 0.48, "0 to 0.3 eV": 0.13, "0 to 1.5 eV": 0.4}, "shares_at_the_fermi_level_percent": {"Ba 5d": 54, "Ge 4p": 40, "Cl 3p": 1, "the rest": 5}, "states_at_the_fermi_level_per_eV_per_atom_of_its_element": {"Ba 5d": 0.17, "Ge 4s": 0.001, "Ge 4p": 0.38, "Cl 3p": 0.003}}, "ground_state": {"method": "r²SCAN+rVV10", "program": "our DFT code", "energy_above_hull_meV_per_atom": 21, "magnetic_order": "none"}, "notes_on_the_results": {"notes": ["Within 1.5 eV of the Fermi level the density of states, per eV and atom and averaged over about 0.1 eV, is highest (1.07) at −0.90 eV. It stays above half of that from −1.18 to −0.18 eV. Unaveraged, it is under 0.002, as in a gap or a very light band, from about −5.67 to −1.37 eV."]}, "run_times": {"this_property": ["Our DFT code, r²SCAN+rVV10 single point with density of states, 2 runs (6 atoms, 8×8×8 k-mesh, 15×15×15 k-mesh for the density of states): 36 to 63 s each on 16 vCPUs (Intel Xeon).", "Of these, the runs added for the analysis of the shells (methods run: r²SCAN+rVV10) used 9.6 vCPU-minutes.", "Of these, the runs added for the analysis of the Fermi level (methods run: r²SCAN+rVV10) used 17 vCPU-minutes.", "A calculation may also rest on runs that weren't added for it."]}}